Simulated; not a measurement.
{"formula": "RbCaAs", "space_group": "P4/nmm", "property": "phonon spectrum", "method": {"name": "harmonic phonons by finite displacements in r²SCAN+rVV10", "program": "The DFT code for the forces and phonopy 4.13 for the interpolation, with our own scripts for the force constants and sums", "known_error": "In our tests of r²SCAN on insulators without moments, the highest optical frequency at Γ, without any longitudinal shift, was typically 1.3% from the measured one (91 crystals) and the entropy at 298 K 1.2% (62), with nine in ten within about 6 and 4%, but one soft polar mode was 30% too low."}, "notes": ["The force constants are from frozen waves at 8 distinct wavevectors, on a superlattice that is at least 14 Å across.", "The LO–TO splitting is from Born charges and ε∞ found by perturbation theory with r²SCAN.", "The optical frequencies at Γ are without the shift of the longitudinal modes.", "The sums over the modes are given whether or not the crystal survives to each temperature, and leave out anharmonicity and thermal expansion.", "An instability between the calculated wavevectors could be missed, as could a weak one to a uniform strain.", "The Debye temperature is that of a Debye spectrum with the same mean frequency, and can lie far from the usual one, which rests on the sound waves.", "The dispersion's lines are in the reciprocal axes of the conventional cell, and run from Γ up to the wave that doubles the primitive cell. A point with * is interpolated, which is least sure for the lowest branches, and can make a real mode imaginary. At ζ = 0 the longitudinal modes have their shift for that direction.", "The remaining notes are on the crystal's structure and ground state.", "The gap in r²SCAN+rVV10 is typically 20 to 30% too narrow, by our tests."], "structure": {"origin_choice": 2, "cell": {"a": 5.114, "c": 7.887}, "sites": [["Rb", "2c", 0.25, 0.25, 0.3733], ["Ca", "2a", 0.75, 0.25, 0], ["As", "2c", 0.25, 0.25, 0.8135]], "relaxed_in": "r²SCAN+rVV10", "starting_structure": "a calculated one from the Materials Project"}, "values": {"has_imaginary_modes": false, "highest_frequency_cm-1": 260, "optical_frequencies_at_gamma_cm-1": [50, 50, 57, 57, 84, 101, 112, 112, 135, 141, 194, 194, 206, 229, 229], "highest_longitudinal_frequency_at_gamma_cm-1": 234, "frequencies_at_zone_boundary_cm-1": {"Z": [25, 25, 36, 36, 62, 62, 69, 72, 87, 112, 112, 140, 147, 194, 194, 220, 229, 229], "M": [27, 27, 71, 71, 76, 76, 97, 97, 107, 107, 149, 149, 151, 151, 177, 177, 260, 260], "A": [40, 40, 57, 57, 63, 63, 102, 102, 120, 120, 149, 149, 151, 151, 177, 177, 255, 255], "X": [46, 46, 54, 54, 68, 68, 90, 90, 96, 96, 137, 137, 174, 174, 211, 211, 222, 222], "R": [47, 47, 48, 48, 64, 64, 90, 90, 92, 92, 145, 145, 174, 174, 211, 211, 220, 220]}, "dispersion_cm-1": {"(ζ, 0, 0)": {"ζ = 0": [0, 0, 0, 50, 57, 57, 63, 84, 101, 112, 112, 135, 141, 194, 206, 229, 229, 234], "ζ = 1/8*": [14, 20, 29, 52, 56, 57, 65, 85, 101, 111, 117, 134, 143, 196, 203, 228, 229, 233], "ζ = 1/4*": [31, 33, 46, 54, 57, 62, 75, 84, 100, 107, 128, 134, 149, 195, 200, 224, 226, 230], "ζ = 3/8*": [41, 49, 51, 51, 57, 76, 79, 89, 99, 101, 135, 136, 161, 186, 205, 218, 223, 225], "ζ = 1/2": [46, 46, 54, 54, 68, 68, 90, 90, 96, 96, 137, 137, 174, 174, 211, 211, 222, 222]}, "(ζ, ζ, 0)": {"ζ = 0": [0, 0, 0, 50, 57, 57, 63, 84, 101, 112, 112, 135, 141, 194, 206, 229, 229, 234], "ζ = 1/8*": [19, 28, 38, 49, 54, 59, 72, 86, 100, 115, 117, 134, 144, 192, 200, 220, 234, 237], "ζ = 1/4": [34, 39, 49, 54, 64, 65, 81, 99, 100, 117, 128, 136, 151, 184, 189, 197, 244, 245], "ζ = 3/8*": [29, 33, 65, 66, 69, 80, 87, 97, 107, 113, 139, 145, 153, 170, 178, 180, 255, 255], "ζ = 1/2": [27, 27, 71, 71, 76, 76, 97, 97, 107, 107, 149, 149, 151, 151, 177, 177, 260, 260]}, "(0, 0, ζ)": {"ζ = 0": [0, 0, 0, 50, 50, 57, 57, 84, 112, 112, 122, 135, 141, 194, 194, 218, 229, 229], "ζ = 1/8*": [8, 8, 18, 48, 48, 58, 58, 84, 112, 112, 116, 138, 141, 194, 194, 219, 229, 229], "ζ = 1/4*": [15, 15, 36, 43, 43, 60, 60, 84, 104, 112, 112, 140, 143, 194, 194, 219, 229, 229], "ζ = 3/8*": [21, 21, 39, 39, 54, 62, 62, 82, 92, 112, 112, 140, 146, 194, 194, 220, 229, 229], "ζ = 1/2": [25, 25, 36, 36, 62, 62, 69, 72, 87, 112, 112, 140, 147, 194, 194, 220, 229, 229]}}, "density_of_states": {"bin_width_cm-1": 20, "percent_of_modes": [0, 7, 15, 13, 12, 8, 7, 9, 5, 9, 4, 7, 4]}, "mean_frequency_cm-1": 121, "mean_frequency_by_element_cm-1": {"Rb": 60, "Ca": 181, "As": 120}, "debye_temperature_of_the_mean_frequency_K": 231, "widest_gap_cm-1": 0, "zero_point_energy_meV_per_atom": 22.4, "vibrational_free_energy_meV_per_atom": {"50 K": 21, "100 K": 14, "200 K": -14, "298 K": -54, "600 K": -218, "1000 K": -497}, "vibrational_entropy_J_per_K_mol_atoms": {"50 K": 8.1, "100 K": 18.9, "200 K": 33.7, "298 K": 43.2, "600 K": 60.3, "1000 K": 72.9}, "isochoric_heat_capacity_J_per_K_mol_atoms": {"50 K": 11.8, "100 K": 19.0, "200 K": 23.1, "298 K": 24.1, "600 K": 24.7, "1000 K": 24.9}, "isochoric_specific_heat_at_298_K_J_per_g_K": 0.36, "mean_on_site_force_constant_N_per_m": {"Rb": 21, "Ca": 85, "As": 73}, "rms_displacement_along_one_axis_at_298_K_Å": {"Rb": 0.185, "Ca": 0.117, "As": 0.118}, "rms_displacement_along_one_axis_at_0_K_Å": {"Rb": 0.061, "Ca": 0.053, "As": 0.048}, "rms_displacement_by_axis_at_298_K_Å": {"Rb": {"c": 0.147, "perpendicular to c": 0.202}, "Ca": {"c": 0.137, "perpendicular to c": 0.105}, "As": {"c": 0.125, "perpendicular to c": 0.114}}}, "ground_state": {"method": "r²SCAN+rVV10", "program": "dft", "energy_above_hull_meV_per_atom": 0, "magnetic_order": "none"}, "notes_on_the_results": {"notes": ["The zone's boundary is listed only where a wave doubles the cell. The softest mode there has 56% of its kinetic energy on As, 29% on Ca and 15% on Rb, and moves the atoms mostly perpendicular to c.", "The spectrum has no gap wider than 6 cm⁻¹."]}, "run_times": {"this_property": ["r²SCAN+rVV10 single point, 7 runs (6 atoms, 128 k-points): 10 to 25 s each on 4 vCPUs (AMD EPYC), summing to 2.4 min.", "r²SCAN+rVV10 single point, 19 runs: from 14 s (12 atoms, 64 k-points) to 32 s (24 atoms, 32 k-points) on 16 vCPUs (AMD EPYC), summing to 6.3 min.", "r²SCAN DFPT permittivity and Born charges with their ground state (6 atoms, 72 k-points, further k-points of its own for the field's response): 36 s on 4 vCPUs (AMD EPYC).", "phonopy, phonon spectrum and thermal properties from given force constants (6 atoms): 2 s on 4 vCPUs (AMD EPYC).", "phonopy, phonon density of states from given force constants (6 atoms): 2 s on 4 vCPUs (AMD EPYC).", "phonopy, phonon dispersion from given force constants (6 atoms): 2 s on 4 vCPUs (AMD EPYC).", "Together these used 1.9 vCPU-hours."]}}